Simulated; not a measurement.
{"formula": "Sr2Pt3CuGa4", "space_group": "P-4m2", "property": "electric field gradients and quadrupole couplings", "method": {"name": "r²SCAN", "program": "dft", "known_error": "These runs use's own PAW data, which differ from the ground state's."}, "notes": ["The gradients are for atoms at rest. Vzz is the tensor's principal value of largest size. A coupling is the size of eQVzz/h, for the isotope's tabulated quadrupole moment Q (Stone, IAEA, INDC(NDS)-0833, 2021). A site's number counts its element's sites in the structure's order.", "Spin–orbit coupling is left out, which can move the gradients at and beside Pt. In our tests it moved some heavy elements' by next to nothing, and Bi's in Bi₂Se₃ by over half."], "caution": "Some of these results are doubtful; see the notes after them.", "values": {"sites": {"Sr": {"Vzz_1e21_V_per_m2": 2.2, "asymmetry": 0.51, "isotope": "87Sr", "quadrupole_coupling_size_MHz": 16.2, "highest_NQR_line_MHz": 2.65}, "Pt1": {"Vzz_1e21_V_per_m2": 19.0, "asymmetry": 0.0, "Vzz_axis": "along c"}, "Pt2": {"Vzz_1e21_V_per_m2": -7.12, "asymmetry": 0.08, "Vzz_axis": "along c (towards a neighbouring Ga)"}, "Cu": {"Vzz_1e21_V_per_m2": 3.92, "asymmetry": 0.0, "isotope": "63Cu", "quadrupole_coupling_size_MHz": 20.8, "highest_NQR_line_MHz": 10.4}, "Ga1": {"Vzz_1e21_V_per_m2": -0.88, "asymmetry": 0.0, "isotope": "69Ga", "quadrupole_coupling_size_MHz": 3.66, "highest_NQR_line_MHz": 1.83}, "Ga2": {"Vzz_1e21_V_per_m2": -1.66, "asymmetry": 0.0, "isotope": "69Ga", "quadrupole_coupling_size_MHz": 6.87, "highest_NQR_line_MHz": 3.43}, "Ga3": {"Vzz_1e21_V_per_m2": 3.63, "asymmetry": 0.3, "isotope": "69Ga", "quadrupole_coupling_size_MHz": 15.0, "highest_NQR_line_MHz": 7.61}}}, "structure": {"cell": {"a": 4.393, "c": 10.156}, "sites": [["Sr", "2g", 0, 0.5, 0.2461], ["Pt", "1a", 0, 0, 0], ["Pt", "2g", 0, 0.5, 0.63], ["Cu", "1b", 0.5, 0.5, 0], ["Ga", "1c", 0.5, 0.5, 0.5], ["Ga", "1d", 0, 0, 0.5], ["Ga", "2g", 0, 0.5, 0.8805]], "relaxed_in": "r²SCAN", "starting_structure": "a calculated one from the Alexandria database"}, "ground_state": {"method": "r²SCAN", "program": "dft", "energy_above_hull_meV_per_atom": 3, "magnetic_order": "none"}, "notes_on_the_results": {"notes": ["By Löwdin's projections in the DFT code, Pt1's d orbitals hold 9.06 electrons, and dxy + dx²−y² − (dxz + dyz)/2 − dz² is −0.08, with z along the axis of Vzz; Pt2's d orbitals hold 9.03 electrons, and dxy + dx²−y² − (dxz + dyz)/2 − dz² is +0.01, with z along the axis of Vzz. These counts move charge from anions to cations, so they compare only between sites with like neighbours, and to about 0.03 electron. A positive imbalance makes Vzz more positive, but uneven p orbitals, which aren't counted, often outweigh it.", "The gradient at Pt1 and Pt2 is what is left of large parts that cancel.", "At Sr, Cu, Ga1, Ga2 and Ga3, a coarser mesh of k-points may change the gradient by up to a quarter, or by 0.04 × 10²¹ V/m² where it is small.", "We haven't compared a gradient at Pt1 and Pt2 with measurement, so the known error doesn't cover it."]}, "run_times": {"this_property": ["r²SCAN single point with electric field gradients (10 atoms, 2,028 k-points): 3.1 min on 4 vCPUs (Intel Xeon).", "r²SCAN single point with electric field gradients on a coarser k-mesh as a check (10 atoms, 968 k-points): 80 s on 4 vCPUs (Intel Xeon).", "r²SCAN single point (10 atoms, 432 k-points): 60 s on 4 vCPUs (AMD EPYC).", "Together these used 22 vCPU-minutes."]}}